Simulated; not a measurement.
{"formula": "K3GdF6", "space_group": "P2_1/c", "property": "Bader charges", "method": {"name": "r²SCAN, with Bader's analysis of the density", "program": "our DFT code", "known_error": "In our tests on over 100 crystals, our DFT code's and VASP's mean charges of an element differed by 0.01 e in the median, and by about 0.3 e at most, in perchlorates, where our DFT code's match a calculation with all the electrons."}, "notes": ["A Bader charge is not an oxidation state: in a salt it's usually smaller, and in an alloy it also counts how the atoms share the space.", "Our own script averages the atoms' charges, and gives any maximum of the density on a bond between two like atoms of a non-metal or metalloid to those atoms.", "The remaining notes are on the crystal's structure and ground state.", "The gap of a halide in r²SCAN is typically 25 to 35% too narrow, by our tests.", "r²SCAN can choose the wrong magnetic order, or give one to a crystal that really has none."], "caution": "The crystal's structure or ground state is in some doubt; see the notes after the results.", "structure": {"cell": {"a": 6.335, "b": 6.612, "c": 10.871, "beta": 124.03}, "sites": [["K", "2a", 0, 0, 0], ["K", "4e", 0.2208, 0.0566, 0.7422], ["Gd", "2d", 0.5, 0, 0.5], ["F", "4e", 0.1645, 0.1798, 0.4474], ["F", "4e", 0.2467, 0.7296, 0.4203], ["F", "4e", 0.3984, 0.0671, 0.2728]], "relaxed_in": "r²SCAN", "starting_structure": "a calculated one from the Materials Project"}, "values": {"mean_charges_e": {"K": 0.9, "Gd": 2.3, "F": -0.83}, "mean_basin_volumes_Å3": {"K": 20.1, "Gd": 14.7, "F": 18.7}}, "ground_state": {"method": "r²SCAN", "program": "our DFT code", "energy_above_hull_meV_per_atom": 33, "magnetic_order": "ferromagnetic", "kind_of_order_is_decided_in_this_method": false}, "notes_on_the_results": {"notes": ["The remaining notes are on the crystal's structure and ground state.", "The magnetic order is undecided, since the lowest states are too close to rank with confidence."]}, "run_times": {"this_property": ["Our DFT code, r²SCAN single point with Bader charges (20 atoms, 96 k-points, spin-polarised): 41 s on 16 vCPUs (AMD EPYC)."]}}